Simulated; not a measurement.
{"formula": "YB2C", "space_group": "Pbam", "property": "optical response and colour of a metal", "method": {"name": "r²SCAN", "program": "dft", "known_error": "In our tests on 21 metals, its reflectance near 633 nm missed the measured one by 4 percentage points in the median, but by 19 to 28 in copper, TiN and AuAl₂, and in an earlier test by 38 in VN."}, "notes": ["The spectrum is that of independent particles, without local fields or spin–orbit coupling. The free electrons' damping isn't calculated, but taken as 0.1 eV. The transitions between bands are smeared by 0.1 eV, and their lifetimes, which would smooth peaks and dips, are left out.", "A reflectance is a flat surface's at normal incidence, and the colour is that of its mirror reflection in daylight. They and ε are means over polarisations. The film is free-standing and has that mean ε, and the sunlight is AM1.5G. The sphere is far smaller than the wavelength, and a value for a range is a mean over photon energy.", "The lowest plasmon is taken as the first energy at which ε₁ rises through zero with an ε₂ under 2, or under 5 if that zero is sharp. The strongest peak of energy loss can lie far higher. Over 8 eV ε₁ often grazes zero, so the plasmon can be many eV wide, and another zero could have counted. Its energy hasn't been tested against measurement."], "structure": {"cell": {"a": 6.732, "b": 6.838, "c": 3.74}, "sites": [["Y", "4g", 0.1881, 0.1931, 0], ["B", "4h", 0.097, 0.9054, 0.5], ["B", "4h", 0.1521, 0.4671, 0.5], ["C", "4h", 0.0417, 0.6773, 0.5]], "relaxed_in": "r²SCAN", "starting_structure": "a calculated one from the Materials Cloud three-dimensional crystals database, as copied in the data set Massive Atomic Diversity"}, "values": {"unscreened_plasma_energy_of_free_electrons_eV": 3.74, "least_unscreened_plasma_energy_over_polarisations_eV": 3.19, "polarisation_of_plasmon_and_onset": "along c", "lowest_plasmon_eV": 17.44, "interband_onset_eV": null, "reflectance_percent": {"450 nm": 28, "550 nm": 32, "633 nm": 40, "650 nm": 41}, "permittivity_at_633_nm": {"ε1": 0.15, "ε2": 8.5}, "interband_ε2": {"0.5 eV": 35, "0.75 eV": 16, "1 eV": 13, "1.25 eV": 13, "1.5 eV": 13, "2 eV": 8.0, "3 eV": 5.7, "5 eV": 7.9}, "colour_CIELAB": {"L*": 65, "a*": 3, "b*": 7, "C*": 8}, "sunlight_absorbed_by_an_opaque_piece_percent": 54, "daylight_through_a_10_nm_film_percent": 51, "width_of_hyperbolic_range_eV": 0.0, "absorption_of_a_small_sphere_in_water_um2_per_um3": {"400 to 700 nm": 23, "700 to 1350 nm": 10}, "mean_interband_ε2_from_800_to_2500_nm": 16}, "ground_state": {"method": "r²SCAN", "program": "dft", "energy_above_hull_meV_per_atom": 0, "magnetic_order": "none"}, "notes_on_the_results": {"notes": ["The free electrons' plasma energy is 3.74 eV (3.4 along a, 3.2 along b and 4.5 along c). The plasmon is given for light polarised along c, where the crystal conducts best. That polarisation's ε₁ first rises through zero at 2.27 eV, but with an ε₂ of 6.1 that is too damped to count as a plasmon. The lowest zero that is sharp, or has little loss, is the plasmon at 17.44 eV.", "Up to 8 eV, the mean ε₂ of the transitions between bands has a local peak of 8.4 at 5.3 eV. For light polarised along c, the ε₂ of the transitions between bands is already over 1 at 0.3 eV, the lowest energy that is looked at, so no onset is given. A clear window, in which it stays under 1 just above the plasmon, is looked for only where the plasmon lies under 5 eV.", "At 633 nm, by axis, ε is 2.1 + 8.0i along a, −0.03 + 11i along b and −1.6 + 6.7i along c. Depending on the polarisation, it reflects 34% along a, 43% along b and 42% along c, a contrast of 9 points.", "Between 0.5 and 5 eV, a small sphere of it in water absorbs with its most prominent peak at 2.64 eV, where its cross-section for each volume is 24 μm² per μm³ and ε is 0.77 + 5.2i for the polarisation that absorbs most. By 5 eV that cross-section has risen further, to 33. The sphere's plasmon needs ε₁ near −3.5 and a small ε₂.", "From 0.80 eV to 2.26 eV, ε₁ is negative for one polarisation and positive for another. But to count as hyperbolic it has to be larger in size than ε₂ in both, and no such range is 0.05 eV wide. Within that stretch it comes nearest at 1.11 eV, where ε is −2.1 + 14i along a, 8.3 + 16i along b and −17 + 11i along c."]}, "run_times": {"this_property": ["r²SCAN single point with independent-particle optics (16 atoms, 350 k-points, 78 empty bands): 8.8 min on 4 vCPUs (AMD EPYC)."]}}